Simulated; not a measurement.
{"formula": "SrSi(AsO4)2", "space_group": "C2/m", "property": "surface energy and band edges", "of": {"face": "(1 1 -2)", "termination": "O, with O at 0.33 Å beneath it as cut"}, "method": {"name": "r²SCAN on a slab, with HSE06 for the band edges that are marked so", "program": "dft", "known_error": "In our tests on ten faces, ionisation energies were on average 0.4 eV off in HSE06 and 0.8 in r²SCAN, and up to 1.1 and 1.7 too low (MgO), and seven faces' affinities 0.3 and 0.4 eV off on average, and up to 0.9 and 1.2; the surface energy is untested."}, "notes": ["The band edges are the crystal's own, and leave out the face's states in the gap.", "The cut isn't flat, but goes round some atoms.", "The cut breaks 11.4 Sr–O (2.58 to 3.05 Å) and 3.8 Si–O (1.80 Å) bonds per nm², for the two new faces together.", "The slab is bare and stoichiometric. A learned potential (PET-OMat) chose its cut and starting positions, from which r²SCAN relaxed it, with its middle held. A reconstruction may have been missed.", "The remaining notes are on the crystal's structure and ground state.", "The gap in r²SCAN is typically 20 to 30% too narrow, by our tests."], "structure": {"cell": {"a": 7.902, "b": 5.207, "c": 7.33, "beta": 93.94}, "sites": [["Sr", "2a", 0, 0, 0], ["Si", "2c", 0, 0, 0.5], ["As", "4i", 0.3672, 0, 0.6992], ["O", "4i", 0.2198, 0, 0.5239], ["O", "4i", 0.3104, 0, 0.9123], ["O", "8j", 0.0066, 0.2365, 0.3214]], "relaxed_in": "r²SCAN", "starting_structure": "a guess, made by putting other elements into a structure that a learned potential had relaxed, and scaling its cell", "slab": {"atoms": 72, "thickness_A": 17.1, "surface_cell": {"a": 4.73, "b": 11.24, "gamma": 97.3}}}, "values": {"surface_energy_J_per_m2": 0.6, "ionisation_energy_eV": 8.2, "electron_affinity_eV": 3.89, "ionisation_energy_hse06_eV": 9.08, "electron_affinity_hse06_eV": 3.52, "gap_at_face_eV": 4.0, "filled_surface_states_above_valence_top_eV": 0.31, "tensile_surface_stress_averaged_over_directions_N_per_m": 1.3, "outer_atoms_move_out_from_slab_middle_A": {"O": -0.18}}, "ground_state": {"method": "r²SCAN", "program": "dft", "energy_above_hull_meV_per_atom": 71, "magnetic_order": "none"}, "run_times": {"this_property": ["The learned potential PET-OMat, first guess at the structure, which DFT may not use (12 atoms): 16 s on 4 vCPUs (AMD EPYC).", "The learned potential PET-OMat, screening and relaxations of candidate slabs, 3 runs (at most 128 atoms): from 2.7 min (1 face) to 13 min (13 faces) on 16 vCPUs (AMD EPYC), summing to 20 min.", "r²SCAN relaxation in a fixed cell, 6 runs (cell with vacuum): from 24 s (48 atoms, 8 k-points, 6 steps) to 2.2 min (144 atoms, 4 k-points, 7 steps) on 16 vCPUs, summing to 6.1 min.", "r²SCAN single point, 11 runs: from 8 s (24 atoms, 54 k-points) to 1.9 min (144 atoms, 6 k-points, cell with vacuum) on 16 vCPUs, summing to 6.6 min.", "r²SCAN single point (12 atoms, 90 k-points): 9 s on 4 vCPUs (Intel Xeon).", "r²SCAN single point with band energies, 3 runs (cell with vacuum): from 1.9 min (72 atoms, 15 k-points, bands at 29 k-points) to 3.9 min (144 atoms, 6 k-points, bands at 14 k-points) on 16 vCPUs (Intel Xeon), summing to 7.9 min.", "r²SCAN single point with band energies, 2 runs (12 atoms, 48 k-points, bands at 1 k-point): 5 s each on 4 vCPUs (Intel Xeon).", "HSE06 single point with band energies (12 atoms, 48 k-points, bands at 1 k-point): 6 s on 16 vCPUs (AMD EPYC).", "HSE06 single point, 3 runs (cell with vacuum): from 48 s to 2.0 min (both of those: 48 atoms, 6 k-points) on 16 vCPUs, summing to 4.5 min.", "Together these used 12 vCPU-hours.", "These runs were for 3 cuts of its faces together."]}}